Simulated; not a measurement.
{"formula": "C6H4IN3", "space_group": "P2_1/c", "property": "electric field gradients and quadrupole couplings", "method": {"name": "r²SCAN+rVV10", "program": "dft", "known_error": "In our tests on 74 crystals, 83 quadrupole couplings of various elements lay typically 10% from the measured ones, and within 25% four times in five, though small ones can be far off."}, "notes": ["The gradients are for atoms at rest. Vzz is the tensor's principal value of largest size. A coupling is the size of eQVzz/h, for the isotope's tabulated quadrupole moment Q (Stone, IAEA, INDC(NDS)-0833, 2021). A site's number counts its element's sites in the structure's order.", "Spin–orbit coupling is left out, which can move the gradients at and beside I. In our tests it moved some heavy elements' by next to nothing, and Bi's in Bi₂Se₃ by over half.", "Our tests had no ²H, and no ¹⁴N in a molecule. Where water or a CH₃, NH₃ or NH₄ group turns, a measured coupling is an average, and can be far smaller.", "The remaining notes are on the crystal's structure and ground state.", "In a crystal of molecules, the gap in r²SCAN+rVV10 was typically 35 to 45% narrower than by G₀W₀ in our tests."], "structure": {"cell": {"a": 6.475, "b": 13.359, "c": 7.592, "beta": 92.64}, "sites": [["C", "4e", 0.0337, 0.1498, 0.1197], ["C", "4e", 0.0494, 0.651, 0.9436], ["C", "4e", 0.1394, 0.1766, 0.632], ["C", "4e", 0.139, 0.0623, 0.1675], ["C", "4e", 0.1609, 0.6766, 0.4545], ["C", "4e", 0.1999, 0.7244, 0.9888], ["H", "4e", 0.0843, 0.573, 0.9683], ["H", "4e", 0.0857, 0.514, 0.6603], ["H", "4e", 0.2764, 0.6195, 0.4824], ["H", "4e", 0.3469, 0.7018, 0.05], ["N", "4e", 0.1787, 0.2239, 0.1589], ["N", "4e", 0.3303, 0.0865, 0.2273], ["N", "4e", 0.3589, 0.1838, 0.2248], ["I", "4e", 0.3663, 0.0709, 0.7032]], "relaxed_in": "r²SCAN+rVV10", "starting_structure": "a measured one from the Crystallography Open Database"}, "values": {"sites": {"C1": {"Vzz_1e21_V_per_m2": -2.84, "asymmetry": 0.3}, "C2": {"Vzz_1e21_V_per_m2": 2.34, "asymmetry": 0.27}, "C3": {"Vzz_1e21_V_per_m2": -2.07, "asymmetry": 0.71}, "C4": {"Vzz_1e21_V_per_m2": -1.35, "asymmetry": 0.1}, "C5": {"Vzz_1e21_V_per_m2": 2.51, "asymmetry": 0.52}, "C6": {"Vzz_1e21_V_per_m2": 3.34, "asymmetry": 0.27}, "H1": {"Vzz_1e21_V_per_m2": 2.88, "asymmetry": 0.07, "isotope": "2H", "quadrupole_coupling_size_MHz": 0.199, "highest_NQR_line_MHz": 0.153}, "H2": {"Vzz_1e21_V_per_m2": 2.97, "asymmetry": 0.08, "isotope": "2H", "quadrupole_coupling_size_MHz": 0.205, "highest_NQR_line_MHz": 0.158}, "H3": {"Vzz_1e21_V_per_m2": 2.88, "asymmetry": 0.06, "isotope": "2H", "quadrupole_coupling_size_MHz": 0.199, "highest_NQR_line_MHz": 0.152}, "H4": {"Vzz_1e21_V_per_m2": 2.78, "asymmetry": 0.06, "isotope": "2H", "quadrupole_coupling_size_MHz": 0.192, "highest_NQR_line_MHz": 0.147}, "N1": {"Vzz_1e21_V_per_m2": -4.13, "asymmetry": 0.55, "isotope": "14N", "quadrupole_coupling_size_MHz": 2.04, "highest_NQR_line_MHz": 1.81}, "N2": {"Vzz_1e21_V_per_m2": -9.38, "asymmetry": 0.12, "isotope": "14N", "quadrupole_coupling_size_MHz": 4.64, "highest_NQR_line_MHz": 3.62}, "N3": {"Vzz_1e21_V_per_m2": 9.29, "asymmetry": 0.53, "isotope": "14N", "quadrupole_coupling_size_MHz": 4.59, "highest_NQR_line_MHz": 4.05}, "I": {"Vzz_1e21_V_per_m2": 127, "asymmetry": 0.08, "Vzz_axis": "towards a neighbouring C", "isotope": "127I", "quadrupole_coupling_size_MHz": 2106, "highest_NQR_line_MHz": 631}}}, "ground_state": {"method": "r²SCAN+rVV10", "program": "dft", "energy_above_hull_meV_per_atom": 394, "magnetic_order": "none"}, "notes_on_the_results": {"notes": ["Among the atoms of I, Vzz lies along 2 different directions.", "By Löwdin's projections, I's p orbital along the axis of Vzz holds 1.00 electrons, and the two across it 1.92 each on average. These counts move charge from anions to cations, so they compare only between sites with like neighbours, and to about 0.03 electron. In our tests such counts followed large changes of a gradient, but not always those of about 10%."]}, "run_times": {"this_property": ["r²SCAN+rVV10 single point with electric field gradients (56 atoms, 60 k-points): 31 s on 16 vCPUs (Intel Xeon).", "r²SCAN+rVV10 single point (56 atoms, 60 k-points): 61 s on 16 vCPUs (Intel Xeon).", "Together these used 25 vCPU-minutes."]}}